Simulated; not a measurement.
{"formula": "Ti4MnSb2", "space_group": "I4/mcm", "property": "plasma frequency and Fermi velocity", "method": {"name": "r²SCAN", "program": "The DFT code and BoltzTraP2 26.3.1", "known_error": "In our tests on 28 metals, its plasma frequencies missed the measured ones by 13% in the median and were mostly too high, most of all in the magnets Fe and FeSn, at 1.7 and 2.6 times the measured."}, "notes": ["BoltzTraP2 interpolated the bands from 210 irreducible k-points. The sums over the Fermi surface are at 300 K, without spin–orbit coupling. The plasma frequency is Drude's, unscreened. All electrons are taken to have one mean free path λ, which isn't calculated. Correlations that make electrons heavier are left out.", "These are the figures of the magnetic order that is given, and can change much with that order.", "The remaining notes are on the crystal's structure and ground state.", "r²SCAN can give a metal moments that are too large, or that the real one lacks, and can choose the wrong order."], "structure": {"cell": {"a": 10.359, "c": 4.985}, "sites": [["Ti", "16k", 0.0826, 0.2022, 0], ["Mn", "4a", 0, 0, 0.25], ["Sb", "8h", 0.1448, 0.6448, 0]], "relaxed_in": "r²SCAN", "starting_structure": "a calculated one, made by putting other elements into a structure from the Materials Project or the Crystallography Open Database and relaxing it with the learned potential PET-OMat"}, "values": {"plasma_frequency_eV": 1.88, "rms_fermi_velocity_1e5_m_per_s": 2.51, "resistivity_times_mean_free_path_1e-16_ohm_m2": 37.8, "lowest_plasma_frequency_eV": 1.2, "highest_plasma_frequency_eV": 2.78, "resistivity_times_mean_free_path_along_best_axis_1e-16_ohm_m2": 18.8, "resistivity_times_mean_free_path_along_worst_axis_1e-16_ohm_m2": 76.3, "spin_polarisation_of_current_percent": 76}, "ground_state": {"method": "r²SCAN", "program": "dft", "energy_above_hull_meV_per_atom": 24, "magnetic_order": "ferrimagnetic"}, "notes_on_the_results": {"notes": ["The plasma frequency is 1.20 eV in the ab plane and 2.78 along c, with a root mean square of 1.88.", "The resistivity times λ is 76.3 × 10⁻¹⁶ Ω m² in the ab plane and 18.8 along c, with a harmonic mean of 37.8.", "The mean plasma frequency is 1.76 eV for the majority spin and 0.66 eV for the minority spin, which add in squares. In these sums the two spins have 0.32 and 0.09 states per eV and atom, with root-mean-square velocities of 2.68 and 1.83 × 10⁵ m/s. With one relaxation time, the current's spin polarisation is 76%, in favour of the majority spin."]}, "run_times": {"this_property": ["r²SCAN single point with band energies, 5 runs (14 atoms, 320 k-points, spin-polarised): from 35 s (bands at 110 k-points) to 81 s (bands at 320 k-points) on 16 vCPUs, summing to 4.1 min.", "BoltzTraP2, band interpolation and Boltzmann transport, 3 runs (14 atoms): from 5 s (16 bands, 42 irreducible k-points) to 6 s (18 bands, 110 irreducible k-points) on 4 vCPUs (AMD EPYC), summing to 16 s.", "Together these used 67 vCPU-minutes."]}}